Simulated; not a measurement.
{"formula": "KIn2NpCl6", "space_group": "R3", "property": "effective masses", "method": {"name": "r²SCAN+rVV10 without spin–orbit coupling or phonons, as the bare bands' conductivity masses, averaged over each edge's carriers at 300 K", "program": "The DFT code and BoltzTraP2 26.3.1"}, "notes": ["A carrier's mass is the harmonic mean over directions.", "The distance to the next band is the least at one k-point, among the states within 0.1 eV of the edge.", "A density-of-states mass is that of one band with both spins which would hold as many carriers.", "The moments are held in their order, which a real crystal may have lost at 300 K. Another order, even of nearly the same energy, can halve or double a heavy mass.", "Values are capped at 50 mₑ. A heavier mass is only rough, and the interpolation's noise can make it far too light.", "In reality an actinide's 5f bands are much changed by spin–orbit coupling and by correlation, which are left out, so the figures for any edge that is made of them are only a rough guide.", "Coordinates of k are in the reciprocal axes of the conventional cell.", "The remaining notes are on the crystal's structure and ground state.", "A partly filled 5f shell has several states in r²SCAN, and a calculation can end in one that is up to 0.1 eV per atom above the lowest, with another gap and another ranking of the magnetic orders.", "The ground state's moments on neptunium are the spins alone, without the orbital moments that spin–orbit coupling brings. The real moments on neptunium, and their order, may be quite different, or they may vanish.", "r²SCAN puts the filled 5f levels of neptunium too high and the empty ones too low, so the real gap may be much wider than r²SCAN's, as it was by 1.5 to 2 eV in our tests of three dioxides.", "r²SCAN+rVV10 can choose the wrong magnetic order, or give one to a crystal that really has none."], "caution": "Some of these results are doubtful; see the notes after them.", "values": {"electron_mass_mₑ": "over 50", "electron_masses_by_direction_mₑ": {"in the ab plane": "over 50", "along c": "over 50"}, "electron_density_of_states_mass_mₑ": 17, "effective_density_of_conduction_states_at_300_K_per_cm3": 1.8e+21, "conduction_bottom_at": "zone-boundary point k = (0.5, 0, 0.5)", "distance_to_the_next_conduction_band_of_its_spin_eV": 0.09, "distance_to_the_conduction_bottom_of_the_other_spin_eV": 0.52, "hole_mass_mₑ": "over 50", "hole_masses_by_direction_mₑ": {"in the ab plane": "over 50", "along c": "over 50"}, "hole_density_of_states_mass_mₑ": 17, "effective_density_of_valence_states_at_300_K_per_cm3": 1.8e+21, "valence_top_at": "zone-boundary point k = (0, 0, 1.5)", "distance_to_the_next_valence_band_of_its_spin_eV": 0.12, "distance_to_the_valence_top_of_the_other_spin_eV": 1.31}, "structure": {"cell": {"a": 7.919, "c": 17.476}, "sites": [["K", "3a", 0, 0, 0], ["In", "3a", 0, 0, 0.2396], ["In", "3a", 0, 0, 0.7525], ["Np", "3a", 0, 0, 0.5205], ["Cl", "9b", 0.0075, 0.2614, 0.6277], ["Cl", "9b", 0.0752, 0.7442, 0.1152]], "relaxed_in": "r²SCAN+rVV10", "starting_structure": "a calculated one from the Alexandria database"}, "ground_state": {"method": "r²SCAN+rVV10", "program": "dft", "energy_above_hull_meV_per_atom": 80, "magnetic_order": "ferromagnetic", "kind_of_order_is_decided_in_this_method": false}, "notes_on_the_results": {"notes": ["Electrons, whose edge lies at the zone-boundary point k = (0.5, 0, 0.5): 53 mₑ in the ab plane and 150 along c, with a harmonic mean of 67. Their density-of-states mass, that of one band with both spins which would hold as many carriers as all their valleys do, is 17.3 mₑ. At the edge's own wavevector, the next band of its spin lies 0.14 eV higher. Among the states within 0.1 eV of the edge, that vertical distance falls to about 0.09 eV. The other spin's edge lies about 0.52 eV higher.", "Holes, whose edge lies at the zone-boundary point k = (0, 0, 1.5): 730 mₑ in the ab plane and 1200 along c, with a harmonic mean of 840. Their density-of-states mass, that of one band with both spins which would hold as many carriers as all their valleys do, is 17.3 mₑ. At the edge's own wavevector, the next band of its spin lies 0.16 eV lower. Among the states within 0.1 eV of the edge, that vertical distance falls to about 0.12 eV. The other spin's edge lies about 1.31 eV lower.", "HSE06 puts the conduction bottom at zone-boundary point k = (0, 0.5, 1), so the electrons' masses may differ from these.", "The gap of these bands, 1.91 eV, is well under HSE06's, 3.54, so their edges may be other states than the real ones, or have other shapes.", "The remaining notes are on the crystal's structure and ground state.", "The crystal's relaxation moved far from the starting structure.", "The magnetic order is undecided, since the lowest states are too close to rank with confidence. The spins lie 7.4 Å or more apart and hardly couple, so they would be paramagnetic at all but the lowest temperatures."], "on_the_method": {"known_error": "We have no test on magnets or on bands as narrow as its electrons' and holes', whose masses depend strongly on the functional, and whose real carriers often hop as small polarons."}}, "run_times": {"this_property": ["r²SCAN+rVV10 single point with band energies, 4 runs (10 atoms, 6×6×6 k-mesh, spin-polarised): from 33 s (bands at 40 k-points) to 3.7 min (bands at 320 k-points) on 16 vCPUs, summing to 7.3 min.", "BoltzTraP2, band interpolation and Boltzmann transport (10 atoms, 7 bands, 30 irreducible k-points): 4 s on 4 vCPUs (Intel Xeon).", "Together these used 1.9 vCPU-hours."]}}